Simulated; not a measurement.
{"formula": "CdSc2Se4", "space_group": "Fd-3m", "property": "dielectric response", "method": {"name": "r²SCAN perturbation theory for the field, and r²SCAN+rVV10 finite displacements for the vibrations, at 0 K", "program": "dft", "known_error": "In our tests against measurements, in r²SCAN, electronic permittivities over 5, in transition metals' compounds, were typically 16% too high (12 crystals), and static ones under 20 in those compounds were 13% off (10, mostly measured at room temperature)."}, "notes": ["In our tests on crystals that have gaps under 1.5 eV and no Pb or Bi, the electronic permittivity was up to 40% off.", "The indices and the reflectance, at normal incidence, hold well below the gap and above the vibrations, and the polarisability is by Clausius and Mossotti's relation.", "Tensors have x along a and y in the plane of a and b, and a Born tensor is that of the atom at its site's listed position, with a row for each direction of the field.", "The listed frequencies are harmonic, at Γ and transverse, with each degenerate set given once. Stability away from Γ wasn't calculated."], "caution": "Some of these results are doubtful; see the notes after them.", "values": {"static_permittivity": 15.5, "electronic_permittivity": 7.61, "ionic_permittivity": 7.9, "refractive_index": 2.76, "principal_refractive_indices": [2.759, 2.759, 2.759], "birefringence": 0.0, "reflectance_below_the_gap": 0.219, "electronic_polarisability_Å3_per_formula_unit": 29.1, "static_permittivity_tensor": [[15.5, 0, 0], [0, 15.5, 0], [0, 0, 15.5]], "electronic_permittivity_tensor": [[7.61, 0, 0], [0, 7.61, 0], [0, 0, 7.61]], "born_charges_e": [{"site": "Cd", "mean": 2.67}, {"site": "Sc", "mean": 3.72, "tensor": [[3.72, 0.68, 0.68], [0.68, 3.72, 0.68], [0.68, 0.68, 3.72]]}, {"site": "Se", "mean": -2.53, "tensor": [[-2.53, -0.14, -0.14], [-0.14, -2.53, -0.14], [-0.14, -0.14, -2.53]]}], "infrared_active_frequencies_cm-1": [62, 177, 198, 279], "permittivity_that_each_adds": [0.96, 0.41, 6.06, 0.47], "other_optical_frequencies_cm-1": [66, 85, 103, 122, 128, 157, 190, 190, 196, 201, 220, 304], "highest_polar_longitudinal_frequency_cm-1": 302}, "structure": {"origin_choice": 2, "cell": {"a": 11.229}, "sites": [["Cd", "8a", 0.125, 0.125, 0.125], ["Sc", "16d", 0.5, 0.5, 0.5], ["Se", "32e", 0.2596, 0.2596, 0.2596]], "relaxed_in": "r²SCAN+rVV10", "starting_structure": "a calculated one from the Materials Project"}, "ground_state": {"method": "r²SCAN+rVV10", "program": "dft", "energy_above_hull_meV_per_atom": 0, "magnetic_order": "none"}, "notes_on_the_results": {"notes": ["The least direct gap is only 0.86 eV in r²SCAN+rVV10, whose gaps are usually too narrow, so the electronic permittivity and the figures that grow with it may be too large. In our tests r²SCAN's ε∞ was 7% above measurement in GaAs, but 29% in Cu₂O, whose band edge has d states.", "Of the 7.90 that the ions add to the mean permittivity, 6.06 comes from the vibration at 198 cm⁻¹ (kinetic energy 78% Sc and 21% Se) and 0.96 from that at 62 cm⁻¹ (45% Se, 42% Cd and 12% Sc). The polar vibrations' mean frequency, weighted by what each adds and taken over inverse squares, is 137 cm⁻¹.", "The lowest optical vibration's kinetic energy is 45% Se, 42% Cd and 12% Sc, and the highest one's 87% Sc and 13% Se.", "The structure's symmetry forbids piezoelectricity.", "The remaining notes are on the crystal's structure and ground state.", "At its size, the gap in r²SCAN+rVV10 is typically 20 to 40% too narrow, by our tests, and can be under half the real one."]}, "run_times": {"this_property": ["r²SCAN+rVV10 finite-difference Γ-point phonons with their ground state (14 atoms, 4×4×4 k-mesh): 35 s on 16 vCPUs (AMD EPYC).", "r²SCAN DFPT permittivity and Born charges with their ground state (14 atoms, 4×4×4 k-mesh, 6×6×6 k-mesh for the density and further k-points of its own for the field's response): 36 s on 16 vCPUs (AMD EPYC).", "Together these used 19 vCPU-minutes."]}}